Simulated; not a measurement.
{"fragment": "AlH(CH3)2", "formula": "AlC2H7", "covered_by": "Al*, 24 in the cell, or 17.5 a nm²", "face": "γ-TiAl(110)", "about": "Part of a network of reactions for the thermal atomic layer deposition of TiAl on itself. The slab was cut from the crystal at rev-vdW-DF2's lattice (a = 2.808, c = 4.064 Å), and is 8.4 Å thick, with its lowest 57% of atoms held and Al outermost. Its indices are those of the usual four-atom cell, whose a is √2 times that one. In rev-vdW-DF2 it had the lowest surface energy, by only 1 to 3%, of 8 endings of 5 low-index faces that aren't polar, each in its smallest cell, at chemical potentials midway between those of the film's equilibria with its two neighbouring solids. In rev-vdW-DF2's tests of this slab with Cl, CO and an adatom, a finer k-mesh than the energies' moved an energy of adsorption by up to 0.02 eV (1.3%), a wider cell (where the site was the same) by 0.02 eV (1.4%), and more held layers by 0.09 eV (6.0%), where the percentages are of those energies' mean size. The film is taken to be this form of the crystal, though it may grow in another, or be amorphous. The clean slab has no moment in rev-vdW-DF2, but r²SCAN+rVV10 has a magnetic state that is 5 meV an atom lower, which isn't used.", "method": "Plane-wave PAW DFT in our DFT code. rev-vdW-DF2 made the structures and vibrations, from starts that learned potentials proposed, and r²SCAN+rVV10, optB88-vdW and RPBE are single points on those structures. optB88-vdW is close kin to rev-vdW-DF2, so their agreement shows little. RPBE has no dispersion, so it binds large fragments too weakly, to the slab and to each other. A star marks what is adsorbed. Energies are electronic, with no zero-point energy unless they say so. PET-MAD ran with D3 dispersion. The slab is Al48Ti36, with its lowest 48 atoms held, in a cell of 1.37 nm² by 27.5 Å, with a dipole correction. Its k-mesh is 2×2 shifted for structures and 3×3 for energies, which are extrapolated from a Gaussian smearing of 0.2 eV. Each energy had a search for lower electronic states. rev-vdW-DF2's also tested for a magnet, and the other methods have spin only where it found one. In a bond or a structure the slab's atoms are marked (s) and the layer's (l), and z is from the slab's highest atom under the layer alone. Atoms count as bonded within 1.22 times the sum of their covalent radii plus 0.1 Å, and hollows of different stacking aren't told apart. Wavenumbers are with the slab held still, so by the reduced mass the stretch of a bond to one of its atoms is too low, by up to about half where that atom is much the lighter. The layer is held still too, so the stretch of a heavy atom's bond to one of its light atoms can be several times too low. The layer serves as the surface. Its atoms stay near their places in the lowest arrangement found in which all touch the slab, and none of the slab's moves by over about 1.8 Å. Each energy is taken against that layer alone. Whatever the equation names is added to the whole layer. Whether such a layer would form, or last at a process's temperature, isn't tested here.", "the_layer_alone_in_rev-vdW-DF2": {"copies_by_their_bonds": {"Al to 4 Al and 1 Ti": 12, "Al to 1 Al": 12}, "contacts_of_bonding_length_between_copies": {"Al–Al": 72}}, "known_errors": ["Against 9 binding energies of H, O and small molecules on Ru, Rh and Ir, derived from measurements, the mean absolute error was 0.33 eV (29% of the mean size) in rev-vdW-DF2, 0.49 (43%) in r²SCAN+rVV10, 0.33 (29%) in optB88-vdW and 0.29 (25%) in RPBE. In rev-vdW-DF2, all of them were too strong. RPBE's error is mostly that of NH₃ and two alkanes, which it binds too weakly or not at all. In rev-vdW-DF2, 7 differences between them of over 0.2 eV (0.61 on average) were 25% off, and 100% had the right sign. So rev-vdW-DF2 missed our pass mark (0.2 eV and 25%, with differences under 50% off and 85% right in sign). Trends between faces are barely tested. No measured case had a halogen, a precursor or a large ligand, or was on Mo or a compound.", "In all 26 whole reactions that were checked against tabulated enthalpies (of metal halides, carbonyls and RuO₄), all four methods put the way from the gaseous precursor to the film too far uphill, by a mean 1.6 to 1.9 eV a molecule (47% to 57% of the mean size). Their spread doesn't show this error, and how it's shared among the steps is unknown.", "That check is of clean faces. Among spectators only two values were checked, water's binding among O on Ru and CO's barrier to burning among O on Rh (with 0.44 of a layer, against the measured 0.5), and the mean absolute error was 0.18 eV (20% of the mean size) in rev-vdW-DF2, 0.33 (37%) in r²SCAN+rVV10, 0.18 (21%) in optB88-vdW and 0.27 (30%) in RPBE. These are too few for a pass.", "A lower arrangement may exist. A fragment that is no step's reactant has seldom had such a start.", "Of 161 random states and tops on covered faces, a search twice as long from another seed found one lower by over 0.1 eV for 29 (18%), by 1.12 eV at most, and only a higher one for 25. It found one for 1 of the 2 that had none.", "In 14 random cases with no spin in the narrower cells, VASP's r²SCAN+rVV10 gave the saddles' heights over their two ends within 0.008 eV of this program's on average (1.0% of their mean size), and 0.04 eV at worst."], "search": "The learned potential PET-MAD relaxed 112 starts, and then 64 changes to the lowest. The starts brought the free molecule down onto the layer, and as that could bond its centre to the surface, 48 more were docked. Another learned potential relaxed the lowest again, with more starts. DFT relaxed 4 of the proposed structures.", "reaction": "AlH(CH3)2(g) → AlH(CH3)2*", "its_energy_eV": {"covered": {"rev-vdW-DF2": -1.4, "r²SCAN+rVV10": -1.53, "optB88-vdW": -1.45, "RPBE": -0.85, "range": "0.68 eV, 52% of their mean size (0.13 eV without RPBE)", "signs": "agree"}, "clean": {"rev-vdW-DF2": -1.58, "r²SCAN+rVV10": -1.81, "optB88-vdW": -1.5, "RPBE": -0.85}}, "rise_from_the_clean_face_eV": {"rev-vdW-DF2": 0.19, "r²SCAN+rVV10": 0.28, "optB88-vdW": 0.05, "RPBE": 0.0, "range": "0.28 eV, 215% of their mean size (0.23 eV without RPBE)", "signs": "too near zero to tell"}, "in_rev-vdW-DF2": {"bonded": "Al to 2 Al; H to 1 Al", "bonded_on_the_clean_face": "Al to 2 Al and 2 Ti; C to 1 Al; H to 1 Al and 1 Ti", "bonds_to_the_slab_Å": {"Al1–Al(l)": [2.67, 2.91], "H10–Al(l)": [1.7]}, "own_bonds_Å": {"Al1–C2": 1.97, "Al1–C6": 1.97, "Al1–H10": 1.79}, "bader_charge_e": -0.25, "bader_charges_e": {"Al1": 2.06, "C2": -0.7, "C6": -0.7}, "work_function_eV": {"the_layer_alone": 4.44, "with_it": 4.5}, "wavenumbers_cm-1": "51 62 77 98 102 109 128 164 211 473 542 586 635 645 667 700 1050 1163 1169 1391 1394 1396 1402 1484 2918 2919 2993 2995 2997 2997", "structure_Å": "Al1 0.00 0.00 5.22; C2 1.74 -0.14 6.14; H3 1.96 -1.18 6.41; H4 1.74 0.46 7.06; H5 2.58 0.22 5.51; C6 -1.74 -0.12 6.14; H7 -1.97 -1.16 6.42; H8 -2.58 0.24 5.51; H9 -1.73 0.48 7.06; H10 0.01 1.67 4.58; Al(l) -0.01 -1.31 2.90; Al(l) 0.00 1.73 2.88"}, "doubts": ["Some of these results are doubtful; see the notes after them."], "notes_on_the_results": {"doubts": ["In rev-vdW-DF2 2 of 4 starts of AlH(CH3)2* didn't stay as they were. The lowest of those became AlH(CH3)* + CH3*, 0.15 eV above the given state, which may be short-lived."]}, "run_times": ["a search for a fragment's layers with the learned potential PET-MAD (114 atoms): 3,559 s on 16 vCPUs (AMD EPYC).", "anneals by molecular dynamics, and relaxations with a learned potential, and not DFT (108 atoms): 106 s on one shared H100.", "relaxations with a learned potential, and not DFT, 2 runs (108 to 118 atoms): 1 to 33 s each on one shared H100.", "rev-vdW-DF2 relaxation of a slab in our DFT code, 5 runs (108 to 118 atoms): 40 to 252 s each on 16 vCPUs (AMD EPYC, Intel Xeon).", "rev-vdW-DF2 single point on a slab in our DFT code, with a search for lower electronic states, 4 runs (108 to 118 atoms): 56 to 735 s each on 16 vCPUs (AMD EPYC, Intel Xeon).", "a search for a fragment's poses with the learned potential PET-MAD (118 atoms): 1,473 s on 16 vCPUs (Intel Xeon).", "r²SCAN+rVV10 single point on a slab in our DFT code, with a search for lower electronic states, 2 runs (108 to 118 atoms): 217 to 291 s each on 16 vCPUs (AMD EPYC, Intel Xeon).", "optB88-vdW single point on a slab in our DFT code, with a search for lower electronic states, 2 runs (108 to 118 atoms): 52 to 71 s each on 16 vCPUs (AMD EPYC).", "RPBE single point on a slab in our DFT code, with a search for lower electronic states, 2 runs (108 to 118 atoms): 77 s each on 16 vCPUs (Intel Xeon).", "rev-vdW-DF2 force constants of an adsorbate by finite differences in our DFT code, 2 runs (118 atoms): 447 to 1,135 s each on 16 vCPUs (AMD EPYC, Intel Xeon)."]}